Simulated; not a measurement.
{"formula": "Mg4CdSe5", "space_group": "P3m1", "property": "relaxed structure and formation energy", "method": {"name": "r²SCAN+rVV10", "program": "dft", "known_error": "On compounds with a large volume per atom in our tests, it missed measured formation enthalpies by 0.06 eV per atom and volumes by 1.7% on average. Its competing phases and elements may have used one too. Put on one zero, their energies agreed within 0.13 meV per atom in nine of ten, but about one magnetic run in fifty ended in another state."}, "notes": ["A learned potential took the relaxation's first steps, and DFT finished it. No distortion of lower symmetry was looked for, except any that an order of spins or orbitals brings, so the crystal may be unstable against one.", "The hull is built from a list of measured and predicted phases of these elements, in the same method. Most of those were relaxed by a learned potential and then loosely by DFT, which in a few left the potential's cell as it was.", "A label such as Mg1 counts that element's sites, in the structure's order.", "The formation energy is relative to hcp Mg, hcp Cd and trigonal Se.", "Our list of phases has no other structure of this formula, so none was compared.", "The gap in r²SCAN+rVV10 is typically 20 to 30% too narrow, by our tests."], "structure": {"cell": {"a": 4.232, "c": 34.205}, "sites": [["Mg", "1a", 0, 0, 0], ["Mg", "1a", 0, 0, 0.1974], ["Mg", "1a", 0, 0, 0.395], ["Mg", "1a", 0, 0, 0.5926], ["Mg", "1a", 0, 0, 0.7964], ["Mg", "1b", "1/3", "2/3", 0.0986], ["Mg", "1b", "1/3", "2/3", 0.2962], ["Mg", "1b", "1/3", "2/3", 0.4938], ["Cd", "1b", "1/3", "2/3", 0.6932], ["Cd", "1b", "1/3", "2/3", 0.8968], ["Se", "1a", 0, 0, 0.1222], ["Se", "1a", 0, 0, 0.3198], ["Se", "1a", 0, 0, 0.5174], ["Se", "1a", 0, 0, 0.7212], ["Se", "1a", 0, 0, 0.9248], ["Se", "1b", "1/3", "2/3", 0.0234], ["Se", "1b", "1/3", "2/3", 0.221], ["Se", "1b", "1/3", "2/3", 0.4186], ["Se", "1b", "1/3", "2/3", 0.6158], ["Se", "1b", "1/3", "2/3", 0.8194]], "relaxed_in": "r²SCAN+rVV10", "before_relaxation": {"source": "a calculated one from the Alexandria database", "space_group": "P3m1", "cell": {"a": 4.285, "c": 34.621}, "sites": [["Mg", "1a", 0, 0, 0], ["Mg", "1a", 0, 0, 0.197], ["Mg", "1a", 0, 0, 0.3942], ["Mg", "1a", 0, 0, 0.5916], ["Mg", "1a", 0, 0, 0.7959], ["Mg", "1b", "1/3", "2/3", 0.0984], ["Mg", "1b", "1/3", "2/3", 0.2956], ["Mg", "1b", "1/3", "2/3", 0.4929], ["Cd", "1b", "1/3", "2/3", 0.6925], ["Cd", "1b", "1/3", "2/3", 0.8965], ["Se", "1a", 0, 0, 0.1219], ["Se", "1a", 0, 0, 0.3191], ["Se", "1a", 0, 0, 0.5164], ["Se", "1a", 0, 0, 0.7206], ["Se", "1a", 0, 0, 0.9247], ["Se", "1b", "1/3", "2/3", 0.0233], ["Se", "1b", "1/3", "2/3", 0.2205], ["Se", "1b", "1/3", "2/3", 0.4178], ["Se", "1b", "1/3", "2/3", 0.6148], ["Se", "1b", "1/3", "2/3", 0.819]]}}, "values": {"formation_energy_eV_per_atom": -1.307, "energy_above_hull_meV_per_atom": 17, "cohesive_energy_eV_per_atom": 3.52, "band_gap_eV": 2.16, "gap_is_direct": true, "least_direct_gap_eV": 2.16, "density_g_per_cm3": 3.78, "volume_Å3_per_atom": 26.52, "magnetic_order": "none", "dimensions_of_bonding": 3, "is_polar": true, "nearest_neighbours_Å": {"Mg–Se": 2.57, "Cd–Se": 2.62}, "neighbours": {"Mg1, Mg2, Mg3, Mg4, Mg5, Mg6, Mg7 and Mg8": "4 Se at 2.57 Å [MgSe₄ tetrahedron]", "Cd1 and Cd2": "4 Se at 2.62 to 2.65 Å [CdSe₄ tetrahedron]", "Se1, Se2, Se3, Se6, Se7 and Se8": "4 Mg at 2.57 Å", "Se4 and Se5": "1 Mg at 2.57 Å and 3 Cd at 2.62 Å", "Se9 and Se10": "3 Mg at 2.57 Å and 1 Cd at 2.65 Å"}, "lowest_mixture_of_other_formulas": [{"formula": "MgSe", "space_group": "Fm-3m", "share_of_atoms": 0.8, "formation_energy_eV_per_atom": -1.473, "structure_is_from": "the Materials Project"}, {"formula": "CdSe", "space_group": "P6_3mc", "share_of_atoms": 0.2, "formation_energy_eV_per_atom": -0.726, "structure_is_from": "the Materials Project"}], "energy_above_that_mixture_meV_per_atom": 17}, "notes_on_the_results": {"notes": ["Through its 4 Se, each Mg shares corners with 6 to 12 Mg (Mg–Se–Mg 108 to 111°) and 0 to 6 Cd. Through its 4 Se, each Cd shares corners with 6 Mg and 6 Cd (Cd–Se–Cd 107°).", "The relaxed crystal is itself among the listed phases, one from Alexandria.", "No moments survive from a start with parallel spins.", "The band gap is direct, at Γ."]}, "run_times": {"relaxation_and_ground_state": ["The learned potential PET-MAD, first guess at the structure, which DFT may not use (20 atoms): 12 s on 4 vCPUs (AMD EPYC).", "r²SCAN+rVV10 single point, 2 runs (20 atoms): 28 s (144 k-points) and 56 s (27 k-points, spin-polarised) on 4 vCPUs.", "r²SCAN+rVV10 relaxation (20 atoms, 27 k-points, 5 steps): 2.0 min on 4 vCPUs (AMD EPYC 7R43).", "r²SCAN+rVV10 single point with band energies (20 atoms, 36 k-points, bands at 26 k-points): 12 s on 16 vCPUs (AMD EPYC).", "r²SCAN+rVV10 single point with band energies (20 atoms, 36 k-points, bands at 6 k-points): 25 s on 4 vCPUs (Intel Xeon 6975P-C).", "Together these used 19 vCPU-minutes."]}}